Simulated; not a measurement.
{"formula": "Tl6Si2O7", "space_group": "P-3", "property": "spin–orbit splittings at the band edges", "method": {"name": "r²SCAN with spin–orbit coupling", "program": "dft", "known_error": "In our tests on 11 semiconductors with no atom heavier than tellurium, r²SCAN's split-off energies were typically 5% under the measured ones (in Carrier and Wei, arXiv:cond-mat/0403409), while its gaps are usually too narrow, and its spin splittings have had only one test against measurement (Sakano et al., arXiv:1205.3005)."}, "notes": ["The bands, and so the gap, were made self-consistent with spin–orbit coupling, with no atom moved.", "The crystal has an inversion, which with time reversal keeps every level twofold, so no band's spins are split.", "Coordinates of k are in the reciprocal axes of the conventional cell.", "The remaining notes are on the crystal's structure and ground state.", "The gap in r²SCAN is typically 20 to 30% too narrow, by our tests."], "structure": {"cell": {"a": 9.735, "c": 7.924}, "sites": [["Tl", "6g", 0.0366, 0.3525, 0.1317], ["Tl", "6g", 0.0527, 0.3597, 0.6204], ["Si", "2d", "1/3", "2/3", 0.3333], ["Si", "2d", "1/3", "2/3", 0.9156], ["O", "2d", "1/3", "2/3", 0.1243], ["O", "6g", 0.1489, 0.5549, 0.3887], ["O", "6g", 0.1496, 0.5522, 0.8593]], "relaxed_in": "r²SCAN", "starting_structure": "a calculated one from the Materials Project"}, "values": {"r²SCAN_gap_without_the_coupling_eV": 1.76, "r²SCAN_gap_with_the_coupling_eV": 1.66, "valence_top_at": "near k = (0, 0, 0.29)", "conduction_bottom_at": "Γ", "valence_spin_splitting_meV": 0, "valence_spin_splitting_coefficient_α_eV_Å": 0, "conduction_spin_splitting_meV": 0, "conduction_spin_splitting_coefficient_α_eV_Å": 0}, "ground_state": {"method": "r²SCAN", "program": "dft", "energy_above_hull_meV_per_atom": 0, "magnetic_order": "none"}, "notes_on_the_results": {"notes": ["Without the coupling, neither edge is a threefold level that lies clear of the other bands, so no split-off energy is given."]}, "run_times": {"this_property": ["r²SCAN+SOC single point with band energies (30 atoms, 18 k-points, with a search for the band edges over many further k-points): 23 s on 16 vCPUs (AMD EPYC)."]}}